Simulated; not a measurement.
{"formula": "Ti3IrCu2", "space_group": "Cmmm", "property": "Mössbauer parameters", "of": {"nucleus": "193Ir"}, "method": {"name": "r²SCAN", "program": "dft", "known_error": "These runs use the DFT code's usual PAW data, as the ground state did."}, "notes": ["The hyperfine field rests on the calculated magnetic order, leaves out its orbital and dipolar parts, which can be as large, and isn't given as a value. It has hardly been tested at this nucleus, and may be several times off.", "Spin–orbit coupling is left out, which can move the gradients at and beside Ir. In our tests it moved some heavy elements' by next to nothing, and Bi's in Bi₂Se₃ by over half.", "The gradients are those of the magnetic state, whose order, uneven filling of the orbitals or slight distortion can give a site a gradient or an asymmetry that the structure's symmetry forbids.", "The remaining notes are on the crystal's structure and ground state.", "r²SCAN can give a metal moments that are too large, or that the real one lacks, and can choose the wrong order."], "structure": {"cell": {"a": 4.357, "b": 13.21, "c": 3.012}, "sites": [["Ti", "2a", 0, 0, 0], ["Ti", "4i", 0, 0.3267, 0], ["Ir", "2c", 0.5, 0, 0.5], ["Cu", "4j", 0, 0.158, 0.5]], "relaxed_in": "r²SCAN", "starting_structure": "a calculated one from the Alexandria database"}, "values": {"sites": {"Ir": {"isomer_shift_mm_per_s": 1.76, "quadrupole_splitting_mm_per_s": -1.64, "Vzz_1e21_V_per_m2": -9.66, "asymmetry": 0.8, "Vzz_axis": "along b", "contact_hyperfine_field_T": null}}}, "ground_state": {"method": "r²SCAN", "program": "dft", "energy_above_hull_meV_per_atom": 53, "magnetic_order": "antiferromagnetic"}, "notes_on_the_results": {"notes": ["The parameters are for atoms at rest. Velocities are for the γ ray of 73 keV. The splitting has the sign of eQVzz, for the ground level's tabulated quadrupole moment Q of +751 mb (Stone, IAEA, INDC(NDS)-0833, 2021).", "At Ir the calculation gives a contact hyperfine field of zero.", "By Löwdin's projections in the DFT code, Ir's d orbitals hold 7.99 electrons, and dxy + dx²−y² − (dxz + dyz)/2 − dz² is −0.05, with z along the axis of Vzz. These counts move charge from anions to cations, so they compare only between sites with like neighbours, and to about 0.03 electron. A positive imbalance makes Vzz more positive, but uneven p orbitals, which aren't counted, often outweigh it.", "The isomer shift is against Ir metal, from the density at the nucleus by a straight line that is fitted to the measured shifts of 7 sites. So few sites make the known error itself unsure, and five of them are complex ions, which we calculated in salts of our own choice."]}, "run_times": {"this_property": ["r²SCAN single point with electric field gradients (12 atoms, 1,056 k-points, spin-polarised): 67 s on 16 vCPUs (Intel Xeon).", "r²SCAN single point with electric field gradients on a coarser k-mesh as a check (12 atoms, 528 k-points, spin-polarised): 2.2 min on 4 vCPUs (Intel Xeon).", "r²SCAN single point (12 atoms, 540 k-points, spin-polarised): 33 s on 16 vCPUs (AMD EPYC).", "Together these used 35 vCPU-minutes."]}}